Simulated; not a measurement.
{"formula": "YAuGe", "space_group": "P6_3mc", "property": "sound speeds, the Debye temperature, and rough estimates of the thermal conductivity", "method": {"name": "Christoffel's equation for sound, starting from the crystal as relaxed in revPBE", "program": "dft", "run_in": "revPBE", "by_quantity": ["Debye temperature, longitudinal speed of sound, transverse speed of sound: revPBE, from the elastic constants"], "in_general": "The elastic constants, from strained cells in the ground state's own method, give the speeds and the Debye temperature. Cahill's model gives the conductivity of a glass, and Slack's formula a rough one for the crystal, with no scattering calculated and the anharmonicity guessed from Poisson's ratio. In our test on 51 measured crystals, with r²SCAN's elastic constants, Slack's was typically off by a factor of 2.6, either way. The ground state's own program gives the stresses. Our own scripts fit the elastic constants to them, and apply the published formulas."}, "structure": {"cell": {"a": 4.495, "c": 7.423}, "sites": [["Y", "2a", 0, 0, 0], ["Au", "2b", "1/3", "2/3", 0.2135], ["Ge", "2b", "1/3", "2/3", 0.7929]], "relaxed_in": "revPBE", "starting_structure": "a measured one from the Crystallography Open Database"}, "values": {"longitudinal_sound_speed_of_a_polycrystal_in_km/s": 3.97, "shear_sound_speed_of_a_polycrystal_in_km/s": 2.17, "Debye_mean_of_the_sound_speeds_in_km/s": 2.42, "highest_sound_speed_in_any_direction_in_km/s": 4.16, "lowest_sound_speed_in_any_direction_in_km/s": 2.04, "acoustic_impedance_of_a_polycrystal_in_MRayl": 36.4, "Debye_temperature_from_the_elastic_constants_in_K": 259, "least_lattice_thermal_conductivity_at_300_K_by_Cahill's_model_in_W/(m_K)": 0.57, "lattice_thermal_conductivity_at_300_K_by_Slack's_formula_in_W/(m_K)": null}, "notes_on_the_results": {"notes": ["Sound, from the elastic constants by the DFT code's revPBE: in a polycrystal 3.97 km/s lengthwise and 2.17 in shear, from a bulk modulus of 86.6 GPa, a shear modulus of 43.4 GPa and a density of 9.17 g/cm³. Its acoustic impedance is 36.4 MRayl.", "The three waves' speeds in km/s are 4.16, 2.35 and 2.07 along a; 3.44, 2.35 and 2.35 along c. Over all directions they range from 2.04 to 4.16.", "Debye temperature: 259 K, from a mean speed of 2.42 km/s, which is over the single crystal's directions and weights the slowest waves most.", "Cahill's model gives 0.57 W/(m K) at 300 K for the conductivity that its lattice would have as a glass, which is roughly the least that it could have.", "In revPBE it is a metal, whose electrons carry and scatter heat, so Slack's estimate is left out."]}, "run_times": {"this_calculation": ["revPBE relaxation in a fixed cell for the elastic constants, 4 runs (6 atoms, 2,025 k-points): from 9 s (3 steps) to 88 s (7 steps) on 16 vCPUs (AMD EPYC), summing to 3.1 min."]}}